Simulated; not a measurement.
{"formula": "ThCu2Ge2", "space_group": "I4/mmm", "property": "Bader charges", "method": {"name": "r²SCAN, with Bader's analysis of the density", "program": "our DFT code", "known_error": "In our tests on over 100 crystals, our DFT code's and VASP's mean charges of an element differed by 0.01 e in the median, and by about 0.3 e at most, in perchlorates, where our DFT code's match a calculation with all the electrons."}, "notes": ["A Bader charge is not an oxidation state: in a salt it's usually smaller, and in an alloy it also counts how the atoms share the space.", "Our own script averages the atoms' charges, and gives any maximum of the density on a bond between two like atoms of a non-metal or metalloid to those atoms.", "Electrons between the atoms, as in an electride, count as an atom's unless the density has a maximum there.", "The values leave out spin–orbit coupling."], "caution": "The crystal's structure or ground state is in some doubt; see the notes after the results.", "structure": {"cell": {"a": 4.183, "c": 10.024}, "sites": [["Th", "2a", 0, 0, 0], ["Cu", "4d", 0, 0.5, 0.25], ["Ge", "4e", 0, 0, 0.3755]], "relaxed_in": "r²SCAN", "starting_structure": "a calculated one from the Materials Project"}, "values": {"mean_charges_e": {"Th": 1.77, "Cu": -0.2, "Ge": -0.68}, "mean_basin_volumes_Å3": {"Th": 22.4, "Cu": 13.9, "Ge": 18.8}}, "ground_state": {"method": "r²SCAN", "program": "our DFT code", "energy_above_hull_meV_per_atom": 0, "magnetic_order": "none"}, "notes_on_the_results": {"notes": ["The remaining notes are on the crystal's structure and ground state.", "Learned potentials relaxed some other structures of this formula and put them higher, and DFT didn't calculate them, so one may still be lower."]}, "run_times": {"this_property": ["Our DFT code, r²SCAN single point with Bader charges (5 atoms, 972 k-points): 12 s on 4 vCPUs (AMD EPYC)."]}}